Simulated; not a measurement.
{"formula": "HfCo6Si6", "space_group": "P6/mmm", "property": "relaxed structure and formation energy", "method": {"name": "r²SCAN", "program": "dft", "known_error": "On alloys and other crystals with few anions or none in our tests, it missed measured formation enthalpies by 0.05 eV per atom and volumes by 1.5% on average. Its competing phases and elements may have used any of our builds. Put on one zero, their energies agreed within 0.13 meV per atom in nine of ten, but about one magnetic run in fifty ended in another state."}, "notes": ["A learned potential took the relaxation's first steps, and DFT finished it. No distortion of lower symmetry was looked for, except any that an order of spins or orbitals brings, so the crystal may be unstable against one.", "The values with spin–orbit coupling rest on a further run, with no atom moved. All the others leave it out.", "The hull is built from a list of measured and predicted phases of these elements, in the same method. Most of those were relaxed by a learned potential and then loosely by DFT, which in a few left the potential's cell as it was.", "In our tests the cohesive energies of 22 transition metals missed by 0.4 eV per atom on average, and a compound carries its elements' errors in proportion.", "The states at the Fermi level are averaged over about 0.1 eV.", "A label such as Si1 counts that element's sites, in the structure's order.", "The formation energy is relative to hcp Hf, ferromagnetic fcc Co (lower in r²SCAN than its usual form) and diamond Si.", "Our list of phases has no other structure of this formula, so none was compared.", "r²SCAN puts the magnetic metals Cr, Fe and Co too low in energy beside many of their compounds, so one that has been made can seem unstable, most of all where that element is among its competing phases. In our tests, the formation energies of CoSb, Co₂P, Zr₂Co, HfCo₂, FeGe, FeSi and Cr₃Si lay about 0.1 to 0.2 eV per atom above measured ones, but those of Pt's alloys with Cr or Fe (CrPt₃, FePt, FePt₃ and Fe₃Pt) lay about as far below.", "This is the lowest state found from seven collinear starts."], "caution": "Some of these results are doubtful; see the notes after them.", "values": {"formation_energy_eV_per_atom": -0.449, "energy_above_hull_meV_per_atom": 111, "cohesive_energy_eV_per_atom": 5.27, "band_gap_eV": 0.0, "states_at_fermi_level_per_eV_per_atom": 0.5, "unenhanced_sommerfeld_coefficient_mJ_per_K2_per_mol_of_atoms": 1.18, "density_g_per_cm3": 7.65, "volume_Å3_per_atom": 11.7, "magnetic_order": "none", "kind_of_order_is_decided_in_this_method": false, "formation_energy_with_spin_orbit_eV_per_atom": -0.449, "band_gap_with_spin_orbit_eV": 0.0, "states_at_fermi_level_with_spin_orbit_per_eV_per_atom": 0.5, "dimensions_of_bonding": 3, "is_polar": false, "nearest_neighbours_Å": {"Co–Si": 2.33, "Si–Si": 2.33, "Hf–Si": 2.57}, "neighbours": {"Hf": "8 Si (2 at 2.57 and 6 at 2.80 Å) and 12 Co at 3.06 Å", "Co": "6 Si (2 at 2.33, 2 at 2.34 and 2 at 2.52 Å), 4 Co at 2.42 Å and 2 Hf at 3.06 Å [distorted icosahedron]", "Si1": "6 Co at 2.34 Å, 3 Si at 2.80 Å and 3 Hf at 2.80 Å", "Si2": "6 Co at 2.33 Å", "Si3": "1 Si at 2.33 Å, 6 Co at 2.52 Å and 1 Hf at 2.57 Å"}, "lowest_mixture_of_other_formulas": [{"formula": "CoSi", "space_group": "P2_13", "share_of_atoms": 0.615, "formation_energy_eV_per_atom": -0.479, "structure_is_from": "the Materials Project"}, {"formula": "HfCo2Si2", "space_group": "I4/mmm", "share_of_atoms": 0.385, "formation_energy_eV_per_atom": -0.689, "structure_is_from": "the Materials Project"}], "energy_above_that_mixture_meV_per_atom": 111}, "structure": {"cell": {"a": 4.848, "c": 7.469}, "sites": [["Hf", "1a", 0, 0, 0], ["Co", "6i", 0.5, 0, 0.2506], ["Si", "2c", "1/3", "2/3", 0], ["Si", "2d", "1/3", "2/3", 0.5], ["Si", "2e", 0, 0, 0.3442]], "relaxed_in": "r²SCAN", "before_relaxation": {"source": "a guess, made by putting other elements into a structure that a learned potential had relaxed, and scaling its cell", "space_group": "P6/mmm", "cell": {"a": 4.786, "c": 7.602}, "sites": [["Hf", "1a", 0, 0, 0], ["Co", "6i", 0.5, 0, 0.2491], ["Si", "2c", "1/3", "2/3", 0], ["Si", "2d", "1/3", "2/3", 0.5], ["Si", "2e", 0, 0, 0.3464]]}}, "notes_on_the_results": {"notes": ["The magnetic order is undecided, since the lowest states are too close to rank with confidence. One of them has a net moment of 0.4 μB per formula unit, and the values are for another."]}, "run_times": {"relaxation_and_ground_state": ["The learned potential PET-OMat, first guess at the structure, which DFT may not use (13 atoms): 14 s on 4 vCPUs (AMD EPYC).", "r²SCAN single point, 8 runs (13 atoms): from 13 s (320 k-points, light settings) to 45 s (320 k-points, spin-polarised, light settings) on 4 vCPUs (Intel Xeon), summing to 3.5 min.", "r²SCAN single point, 4 runs (spin-polarised, light settings): from 10 s (13 atoms, 320 k-points) to 82 s (26 atoms, 192 k-points) on 16 vCPUs, summing to 2.0 min.", "r²SCAN relaxation (13 atoms, 320 k-points, 6 steps): 25 s on 16 vCPUs (Intel Xeon).", "r²SCAN single point with band energies (13 atoms, 384 k-points, bands at 138 k-points): 6 s on 16 vCPUs (AMD EPYC).", "r²SCAN single point with density of states (13 atoms, 144 k-points, 1,152-point k-mesh for the density of states): 29 s on 4 vCPUs (Intel Xeon).", "r²SCAN+SOC single point with density of states (13 atoms, 144 k-points, 1,152-point k-mesh for the density of states): 26 s on 16 vCPUs (Intel Xeon).", "Together these used 63 vCPU-minutes."]}}